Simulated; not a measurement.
{"formula": "Ag2HgSiSe4", "space_group": "I-42m", "property": "piezoelectric response", "method": {"name": "r²SCAN+rVV10, from the Berry phases and stresses of strained cells, the Born charges and the vibrations at Γ, at 0 K, with the response to a field in r²SCAN", "program": "dft", "known_error": "In our tests of r²SCAN on three crystals like wurtzite, d₃₃ was 2 to 20% from the measured one, and a soft crystal's coefficients, or those whose electrons' and atoms' parts largely cancel, can be much further off."}, "notes": ["The coefficients are the independent ones of one domain, in Voigt's notation, with x along a and y in the plane of a and b. e is for a held strain, and d for a free crystal.", "The values leave out spin–orbit coupling.", "The remaining notes are on the crystal's structure and ground state.", "The ground state's two gaps alone don't show whether spin–orbit coupling has inverted the bands.", "r²SCAN+rVV10 puts Cu's and Ag's filled d levels too high, so such a compound's gap is typically 0.6 to 1.1 eV too narrow, and can close."], "caution": "Some of these results are doubtful; see the notes after them.", "values": {"largest_longitudinal_e_C_per_m2": null, "largest_longitudinal_d_pC_per_N": null, "largest_shear_d_pC_per_N": null, "size_of_hydrostatic_d_pC_per_N": null, "largest_longitudinal_g_mV_m_per_N": null, "largest_thickness_coupling_k2_percent": null, "largest_shear_thickness_coupling_k2_percent": null, "largest_clamped_film_e31f_C_per_m2": null, "largest_harvesting_figure_GPa": null, "e_C_per_m2": null, "d_pC_per_N": null}, "structure": {"cell": {"a": 5.827, "c": 11.976}, "sites": [["Ag", "4d", 0, 0.5, 0.25], ["Hg", "2a", 0, 0, 0], ["Si", "2b", 0, 0, 0.5], ["Se", "8i", 0.22, 0.22, 0.3834]], "relaxed_in": "r²SCAN+rVV10", "starting_structure": "a calculated one, made by putting other elements into a structure from the Materials Project or the Crystallography Open Database and relaxing it with the learned potential PET-OMat"}, "ground_state": {"method": "r²SCAN+rVV10", "program": "dft", "energy_above_hull_meV_per_atom": 29, "magnetic_order": "none"}, "notes_on_the_results": {"notes": ["The numbers that follow are only as calculated, and are too unsure to count as results. The response to a field didn't converge with the k-points. The DFT code puts the error of ε∞ at 1.8. A small error in the forces would change the coefficients e by more than a quarter, mostly through the vibration at 8 cm⁻¹. That vibration's kinetic energy is 42% Hg, 36% Ag and 22% Se.", "Piezoelectric stress coefficients, with x along a and y in the plane of a and b: e₁₄ = 0.68 and e₃₆ = −0.11 C/m². Strain coefficients, for a free crystal, as calculated but too unsure to count: d₁₄ = 99.3 and d₃₆ = −5.0 pC/N.", "Elastic constants, with the atoms free and no field: C₁₁ = 68.4, C₁₂ = 52.1, C₁₃ = 52.1, C₃₃ = 71.3, C₄₄ = 6.8 and C₆₆ = 21.1 GPa.", "The longitudinal e is largest in size along (x, y, z) = (0.58, 0.58, 0.58), at +0.48 C/m². Of that, +0.79 comes from the electrons with the atoms held, and −0.31 from the atoms' shifts, to which the vibration at 110 cm⁻¹ (45% Se, 26% Ag and 24% Hg, by kinetic energy) gives −0.53.", "The coupling k² of a plate's longitudinal thickness vibration is too unsure to count as a result, since a strain or a vibration is so soft that a small error in its stiffness would change it by more than a quarter. A shear thickness vibration's k² is too unsure to count as a result, since a small error in the forces would change it by more than a quarter.", "A clamped film's transverse coefficient e₃₁,f is too unsure to count as a result, since a small error in the forces would change it by more than a quarter.", "The strain coefficients d are too unsure to count one by one, since together they would change by more than a quarter with C₁₁, C₂₂, … C₆₆ each 1 GPa stiffer and the vibrations stiffer by their likely error. Most of that change comes from the vibrations, the lowest of which is at 8 cm⁻¹. So stiffened, the largest longitudinal d would be 3.3 pC/N, a plate's largest voltage coefficient g would be 22.8 mV m/N and the largest shear coefficient would be 6.4 pC/N. The crystal isn't polar, so an equal pressure on all sides gives no polarisation.", "Those oversensitive figures came out as follows: the longitudinal k² 1.5%, the shear k² 20.5%, e₃₁,f 0.99 C/m², e₃₁,f²/ε 4.4 GPa, the largest longitudinal d 37.2 pC/N, a plate's largest g 159.7 mV m/N and the largest shear coefficient 99.3 pC/N."]}, "run_times": {"this_property": ["r²SCAN+rVV10 finite-difference Γ-point phonons with their ground state, 2 runs (8 atoms): 2.5 min (200 k-points) and 5.7 min (800 k-points) on 16 vCPUs (Intel Xeon).", "r²SCAN DFPT permittivity and Born charges with their ground state (8 atoms, 200 k-points, 800-point k-mesh for the field's response in a reduced basis): 6.2 min on 16 vCPUs (AMD EPYC).", "r²SCAN DFPT permittivity and Born charges with their ground state (8 atoms, 800 k-points, 1,920-point k-mesh for the field's response in a reduced basis): 24 min on 32 vCPUs (Intel Xeon).", "r²SCAN+rVV10 single point with Berry-phase polarisation (8 atoms, 8×8×8 k-mesh): 93 s on 4 vCPUs (Intel Xeon).", "r²SCAN+rVV10 single point with Berry-phase polarisation, 4 runs (8 atoms, 8×8×8 k-mesh): 61 to 88 s each on 16 vCPUs, summing to 5.2 min.", "Together these used 18 vCPU-hours."]}}